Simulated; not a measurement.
{"formula": "GdFe3(BO3)4", "space_group": "R32", "property": "electronic permittivity and Born charges", "method": {"name": "HSE06 perturbation theory, with the ions held, on the structure from r²SCAN+U (U = 2.5 eV on Fe), in its magnetic order", "program": "dft", "known_error": "In our tests of HSE06 on 15 magnetic insulators, beside four in which it gave no value or didn't finish, the electronic permittivity was typically 6% from the measured one, and no crystal's mean error was much over 10%, except in two compounds of Eu, whose values were 20 and 51% too high."}, "notes": ["The indices and the reflectance, at normal incidence, hold well below the gap and above the vibrations, and the polarisability is by Clausius and Mossotti's relation. A single permittivity is a mean over directions, and the single index and the reflectance follow from the mean electronic permittivity. The principal indices are listed lowest first, and the birefringence is their spread.", "Tensors have x along a and y in the plane of a and b, and a Born tensor is that of the atom at its site's listed position, with a row for each direction of the field. An element's sites are numbered in the structure's order.", "The structure's stability wasn't tested in HSE06.", "The remaining notes are on the crystal's structure and ground state.", "In our tests on oxides, the gap in r²SCAN with a U missed measured ones by 0.5 eV on average, and was about as often too wide as too narrow.", "r²SCAN+U can choose the wrong magnetic order, or give one to a crystal that really has none."], "values": {"electronic_permittivity": 3.87, "refractive_index": 1.97, "principal_refractive_indices": [1.913, 1.994, 1.994], "birefringence": 0.081, "reflectance_below_the_gap": 0.106, "electronic_polarisability_Å3_per_formula_unit": 23.5, "electronic_permittivity_tensor": [[3.98, 0, 0], [0, 3.98, 0], [0, 0, 3.66]], "born_charges_e": [{"site": "Gd", "mean": 4.0, "tensor": [[3.98, 0, 0], [0, 3.98, 0], [0, 0, 4.06]]}, {"site": "Fe", "mean": 3.85, "tensor": [[3.76, 0, 0], [0, 3.74, 0.06], [0, 0, 4.05]]}, {"site": "B1", "mean": 2.63, "tensor": [[3.58, 0, 0], [0, 3.58, 0], [0, 0, 0.73]]}, {"site": "B2", "mean": 2.47, "tensor": [[3.21, 0, 0], [0, 3.23, 0.12], [0, 0.32, 0.97]]}, {"site": "O1", "mean": -2.14, "tensor": [[-3.11, 0, 0], [0, -1.66, -0.31], [0, -0.39, -1.64]]}, {"site": "O2", "mean": -2.16, "tensor": [[-3.23, 0, 0], [0, -1.6, -0.55], [0, -0.51, -1.65]]}, {"site": "O3", "mean": -2.12, "tensor": [[-2.89, -0.2, -0.42], [-0.15, -1.8, -0.58], [-0.37, -0.52, -1.67]]}]}, "structure": {"cell": {"a": 9.578, "c": 7.6}, "sites": [["Gd", "3a", 0, 0, 0], ["Fe", "9d", 0.5488, 0, 0], ["B", "3b", 0, 0, 0.5], ["B", "9e", 0.4489, 0, 0.5], ["O", "9e", 0.5923, 0, 0.5], ["O", "9e", 0.8562, 0, 0.5], ["O", "18f", 0.0237, 0.2112, 0.1826]], "relaxed_in": "r²SCAN+U (U = 2.5 eV on Fe)", "starting_structure": "a measured one from the Crystallography Open Database"}, "ground_state": {"method": "r²SCAN+U", "program": "dft", "energy_above_hull_meV_per_atom": 10, "magnetic_order": "antiferromagnetic"}, "run_times": {"this_property": ["HSE06 single point (40 atoms, 3×3×3 k-mesh, spin-polarised): 62 s on 16 vCPUs (AMD EPYC).", "HSE06 DFPT permittivity and Born charges with their ground state (40 atoms, 3×3×3 k-mesh, further k-points of its own for the field's response, spin-polarised): 7.4 min on 32 vCPUs (AMD EPYC).", "Together these used 4.2 vCPU-hours."]}}